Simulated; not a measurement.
{"material": "amorphous Ge₄₁Sn₁₃Se₂₇Te₁₉", "family": "selector and phase-change alloys", "design": {"base": "Ge", "second": "Te", "second_percent": 19, "third": "Sn", "third_percent": 13, "fourth": "Se", "fourth_percent": 27}, "nominal_atomic_percent": {"Ge": 41.0, "Se": 27.0, "Sn": 13.0, "Te": 19.0}, "method": "One cell of this glass, which learned potentials quenched from the melt and DFT then relaxed. One cell's values scatter about the glass's. The melts were cooled under a load, which was chosen to bring six trial glasses near their measured densities. So fast a quench leaves more disorder than a real glass has, and the composition may really crystallise or unmix. VASP then calculated the cells in r²SCAN+rVV10 at one k-point, without spin. A cell counts as relaxed if no force is over 0.15 eV/Å. A learned potential proposes how the ions follow a strain or a field, and directions in which it slides are pinned. That can leave one cell's modulus a fifth too high. The moduli are Voigt's averages, an upper bound. Neighbours are counted within 0.4 Å of the sum of their covalent radii but not across four-membered rings, and their means are over the atoms. The mean bond length averages each kind of bond's median. The formation energy is from the elements' crystals and molecules, whose runs had their own cutoff and k-meshes, with no correction. The electrons' responses are plain r²SCAN's. The spectrum is of independent electrons on a finer mesh, with the empty bands raised by HSE06's shift. Tauc's line is fitted where α is 100,000 to 400,000 per cm. The index is at 1550 nm, from that spectrum alone. The index leaves out the defects' absorption, below the Tauc gap or under 0.25 eV in r²SCAN. A nearly gapless cell's index can be a fifth from the others'.", "check_against_measurements": {"summary": "Against measurements on chalcogenide films and glasses, this method's mean error, and its root-mean-square error in a change, were: density 3% low and 4% (32 cases, and 1 with no value); Young's modulus 14% low and 20% (32 cases); index 7% high and 11% (18 cases); dielectric constant κ 4% high and 24% (8 cases, and 2 with no value); Tauc gap 22% low and 29% (27 cases). Over amorphous materials of all sorts, they were 1% high and 2% for 50 bond lengths, and 1% high and 13% for 53 coordination numbers. Between like materials the Tauc gap did no better than predicting no change. There were too few cases to judge dielectric constant κ. No formation energy or thermal conductivity was compared.", "properties": {"density": {"bar": "met", "least_change_taken_as_resolved": "10%"}, "Young's modulus": {"bar": "missed, with an error in a change of 20%, against a bar of 13% and 44% for predicting no change", "least_change_taken_as_resolved": "22%"}, "refractive index": {"bar": "missed, with an error in a change of 11%, against a bar of 3.5% and 22% for predicting no change", "least_change_taken_as_resolved": "13%"}, "mean bond length": {"bar": "missed, with an error in a change of 2.7% among films, against a bar of 2% and 22% for predicting no change", "least_change_taken_as_resolved": "4%"}, "mean coordination number": {"bar": "missed, with an error in a change of 13% (15% among films), against a bar of 10% and 69% for predicting no change", "least_change_taken_as_resolved": "17%"}}, "failed": {"Tauc gap, between like materials": "an error in a change of 29%, against a bar of 9% and 24% for predicting no change"}}, "atoms_in_the_cell": {"Ge": 41, "Se": 27, "Sn": 13, "Te": 19}, "density_g_per_cm3": 5.313, "youngs_modulus_gpa": 32.145, "mean_coordination": 3.08, "mean_bond_length_angstrom": 2.628, "formation_energy_ev_per_atom": -0.089, "static_dielectric_constant": 28.038, "refractive_index": 4.37, "tauc_gap_ev": 0.541, "bulk_modulus_gpa": 24.043, "shear_modulus_gpa": 12.584, "electronic_dielectric_constant": 15.255, "hse06_gap_between_levels_at_gamma_ev": 0.699, "failures": [], "structure_from_the_learned_potential": {"cubic_cell_side_angstrom": 14.147, "positions_angstrom": {"Ge": [[12.775, 0.59, 5.154], [0.895, 0.053, 11.731], [0.012, 6.081, 1.04], [5.694, 5.914, 10.59], [2.036, 7.761, 5.188], [2.515, 10.003, 4.176], [9.465, 1.76, 4.069], [10.969, 3.978, 12.876], [7.758, 4.159, 10.239], [12.385, 7.488, 0.019], [8.896, 5.316, 3.523], [1.89, 0.684, 13.939], [12.223, 9.146, 9.65], [8.852, 0.868, 7.823], [2.351, 10.006, 14.106], [5.03, 7.435, 12.451], [14.063, 0.182, 1.232], [13.388, 1.761, 3.047], [12.183, 0.118, 13.765], [13.113, 7.831, 11.721], [1.0, 11.799, 10.853], [13.363, 5.591, 3.351], [13.789, 7.064, 5.299], [1.335, 3.479, 6.531], [0.492, 3.613, 4.078], [2.53, 4.124, 2.793], [7.666, 7.637, 6.872], [3.796, 3.034, 11.263], [6.183, 2.735, 2.598], [11.161, 2.511, 2.413], [3.46, 12.004, 5.387], [7.308, 1.818, 12.985], [3.608, 7.339, 7.141], [10.979, 8.598, 7.507], [4.673, 12.88, 1.719], [9.082, 8.629, 1.656], [4.423, 3.403, 4.226], [1.95, 7.367, 0.131], [0.448, 12.589, 2.868], [11.105, 4.961, 2.523], [3.115, 11.233, 9.439]], "Se": [[10.306, 1.387, 0.495], [13.713, 3.904, 0.038], [12.156, 8.79, 5.432], [8.995, 9.812, 6.786], [2.734, 6.594, 3.175], [10.484, 5.957, 0.366], [4.108, 6.269, 0.211], [6.099, 1.998, 10.721], [3.258, 12.831, 13.85], [11.934, 5.583, 11.067], [10.157, 9.397, 10.884], [5.265, 5.307, 5.413], [2.243, 12.635, 7.412], [8.245, 10.934, 2.105], [7.347, 4.701, 1.81], [12.836, 1.1, 11.662], [13.203, 12.412, 4.819], [8.564, 7.604, 4.008], [0.246, 10.4, 12.659], [9.953, 13.16, 9.085], [0.732, 10.271, 2.56], [5.205, 2.089, 0.495], [8.241, 4.108, 12.672], [4.077, 9.647, 12.204], [10.377, 0.213, 5.644], [10.075, 6.421, 7.854], [7.205, 12.297, 11.813]], "Sn": [[9.282, 14.06, 11.566], [8.068, 11.11, 9.245], [11.564, 3.871, 6.977], [10.657, 11.947, 1.768], [6.181, 11.812, 5.295], [0.085, 4.109, 11.492], [2.824, 3.414, 14.146], [0.51, 10.559, 6.846], [5.896, 3.612, 7.578], [6.313, 10.676, 13.877], [4.892, 13.318, 10.551], [9.101, 6.934, 10.443], [5.651, 7.248, 3.289]], "Te": [[13.061, 11.651, 9.142], [13.752, 1.529, 7.369], [10.244, 2.748, 9.342], [11.018, 12.067, 12.957], [7.41, 8.015, 13.387], [7.459, 0.493, 3.059], [4.506, 10.167, 2.368], [5.366, 8.981, 5.846], [1.419, 6.738, 11.746], [6.212, 13.126, 7.912], [4.32, 1.648, 6.12], [8.529, 3.712, 5.552], [2.692, 13.825, 3.588], [13.956, 5.678, 7.527], [3.664, 4.856, 9.209], [2.288, 1.295, 9.881], [6.54, 8.137, 9.392], [11.779, 9.156, 1.955], [2.06, 8.862, 8.808]]}}, "structure_relaxed_by_dft": {"cubic_cell_side_angstrom": 14.156, "positions_angstrom": {"Ge": [[12.854, 0.486, 5.143], [0.87, 0.093, 11.685], [13.927, 6.21, 0.736], [5.709, 5.968, 10.476], [2.134, 7.584, 5.245], [2.511, 9.88, 4.251], [9.466, 1.668, 4.223], [10.712, 3.944, 12.941], [7.885, 4.433, 10.152], [11.99, 7.465, 13.691], [8.914, 5.192, 3.711], [1.905, 0.714, 13.895], [12.245, 9.326, 9.63], [8.954, 0.876, 7.95], [2.37, 9.971, 0.028], [5.087, 7.444, 12.43], [14.112, 0.083, 1.234], [13.476, 1.694, 3.046], [12.171, 0.185, 13.843], [13.478, 8.444, 11.718], [1.013, 11.957, 10.56], [13.424, 5.623, 3.221], [13.845, 6.97, 5.304], [1.386, 3.501, 6.498], [0.5, 3.62, 4.056], [2.553, 4.119, 2.786], [7.767, 7.722, 6.86], [3.796, 3.075, 11.296], [6.177, 2.661, 2.695], [11.193, 2.425, 2.572], [3.552, 11.947, 5.304], [7.262, 1.819, 13.067], [3.799, 7.334, 7.169], [11.087, 8.609, 7.52], [4.81, 12.653, 1.524], [9.117, 8.597, 1.712], [4.407, 3.441, 4.273], [1.883, 7.376, 0.021], [0.418, 12.42, 2.85], [11.128, 4.849, 2.74], [3.212, 11.272, 9.338]], "Se": [[10.285, 1.429, 0.607], [13.832, 3.943, 14.026], [12.302, 8.798, 5.474], [9.142, 9.893, 6.831], [2.763, 6.552, 3.135], [10.319, 5.721, 0.654], [4.086, 6.3, 0.18], [6.034, 1.833, 10.837], [3.341, 12.893, 13.687], [11.623, 5.875, 11.501], [10.172, 9.508, 10.883], [5.262, 5.278, 5.569], [2.324, 12.658, 7.298], [8.138, 10.861, 2.158], [7.461, 4.511, 1.903], [12.794, 1.104, 11.696], [13.16, 12.321, 4.797], [8.621, 7.511, 4.113], [0.248, 10.611, 12.43], [9.96, 13.159, 9.261], [0.663, 10.072, 2.682], [5.178, 2.084, 0.566], [8.084, 4.172, 12.617], [4.129, 9.682, 12.275], [10.474, 0.163, 5.804], [10.13, 6.494, 7.945], [7.214, 12.295, 11.892]], "Sn": [[9.245, 14.125, 11.681], [8.037, 11.128, 9.308], [11.68, 3.603, 6.841], [10.561, 11.935, 1.897], [6.335, 11.971, 5.361], [13.902, 4.358, 11.317], [2.809, 3.57, 14.145], [0.627, 10.55, 6.679], [5.767, 3.357, 7.642], [6.34, 10.643, 13.962], [4.874, 13.399, 10.767], [9.01, 7.102, 10.386], [5.745, 7.242, 3.332]], "Te": [[13.088, 11.765, 8.843], [13.873, 1.496, 7.335], [10.386, 2.835, 9.369], [10.932, 12.168, 13.087], [7.481, 7.964, 13.449], [7.462, 0.393, 3.15], [4.352, 9.915, 2.217], [5.493, 9.065, 5.779], [1.485, 6.763, 11.581], [6.233, 13.222, 7.961], [4.031, 1.611, 6.063], [8.407, 3.588, 5.711], [2.68, 13.662, 3.451], [13.798, 5.565, 7.561], [3.649, 4.891, 9.152], [2.311, 1.354, 9.876], [6.396, 8.278, 9.325], [11.737, 9.258, 1.808], [2.097, 8.914, 8.704]]}}, "run_times": ["melt and quench on a learned NEP in LAMMPS, and an anneal on PET-MAD-S 1.6, 6 runs (100 atoms): 995 to 1,108 s each on 4 vCPUs (AMD EPYC).", "r²SCAN+rVV10 relaxation in VASP, 6 runs (100 atoms): 713 to 1,773 s each on 16 vCPUs (AMD EPYC).", "r²SCAN response to a field in VASP, 3 runs (100 atoms): 1,937 to 5,387 s each on 16 vCPUs (AMD EPYC, Intel Xeon).", "r²SCAN+rVV10 elastic constants in VASP, 6 runs (100 atoms): 838 to 1,175 s each on 16 vCPUs (AMD EPYC, Intel Xeon).", "HSE06 levels in VASP, 4 runs (100 atoms): 145 to 200 s each on 16 vCPUs (AMD EPYC, Intel Xeon).", "r²SCAN optical spectrum in VASP, 4 runs (100 atoms): 420 to 727 s each on 16 vCPUs (AMD EPYC).", "r²SCAN+rVV10 force constants in VASP, 2 runs (100 atoms): 492 to 801 s each on 16 vCPUs (AMD EPYC).", "r²SCAN response to a field in VASP, with no result: 107 s on 16 vCPUs (AMD EPYC)."]}